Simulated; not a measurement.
{"material": "amorphous As₃₁Ge₃₀Se₃₉", "family": "infrared chalcogenide glasses", "design": {"base": "Ge", "second": "As", "second_percent": 31, "third": "Se", "third_percent": 39, "fourth": null, "fourth_percent": 0}, "nominal_atomic_percent": {"As": 31.0, "Ge": 30.0, "Se": 39.0}, "method": "One cell of this glass, which learned potentials quenched from the melt and DFT then relaxed. One cell's values scatter about the glass's. The melts were cooled under a load, which was chosen to bring six trial glasses near their measured densities. So fast a quench leaves more disorder than a real glass has, and the composition may really crystallise or unmix. VASP then calculated the cells in r²SCAN+rVV10 at one k-point, without spin. A cell counts as relaxed if no force is over 0.15 eV/Å. A learned potential proposes how the ions follow a strain or a field, and directions in which it slides are pinned. That can leave one cell's modulus a fifth too high. The moduli are Voigt's averages, an upper bound. Neighbours are counted within 0.4 Å of the sum of their covalent radii but not across four-membered rings, and their means are over the atoms. The mean bond length averages each kind of bond's median. The formation energy is from the elements' crystals and molecules, whose runs had their own cutoff and k-meshes, with no correction. The electrons' responses are plain r²SCAN's. The spectrum is of independent electrons on a finer mesh, with the empty bands raised by HSE06's shift. Tauc's line is fitted where α is 100,000 to 400,000 per cm. The index is at 1550 nm, from that spectrum alone. The index leaves out the defects' absorption, below the Tauc gap or under 0.25 eV in r²SCAN. A nearly gapless cell's index can be a fifth from the others'.", "check_against_measurements": {"summary": "Against measurements on chalcogenide films and glasses, this method's mean error, and its root-mean-square error in a change, were: density 3% low and 4% (32 cases, and 1 with no value); Young's modulus 14% low and 20% (32 cases); index 7% high and 11% (18 cases); dielectric constant κ 4% high and 24% (8 cases, and 2 with no value); Tauc gap 22% low and 29% (27 cases). Over amorphous materials of all sorts, they were 1% high and 2% for 50 bond lengths, and 1% high and 13% for 53 coordination numbers. Between like materials the Tauc gap did no better than predicting no change. There were too few cases to judge dielectric constant κ. No formation energy or thermal conductivity was compared.", "properties": {"density": {"bar": "met", "least_change_taken_as_resolved": "10%"}, "Young's modulus": {"bar": "missed, with an error in a change of 20%, against a bar of 13% and 44% for predicting no change", "least_change_taken_as_resolved": "22%"}, "refractive index": {"bar": "missed, with an error in a change of 11%, against a bar of 3.5% and 22% for predicting no change", "least_change_taken_as_resolved": "13%"}, "mean bond length": {"bar": "missed, with an error in a change of 2.7% among films, against a bar of 2% and 22% for predicting no change", "least_change_taken_as_resolved": "4%"}, "mean coordination number": {"bar": "missed, with an error in a change of 13% (15% among films), against a bar of 10% and 69% for predicting no change", "least_change_taken_as_resolved": "17%"}}, "failed": {"Tauc gap, between like materials": "an error in a change of 29%, against a bar of 9% and 24% for predicting no change"}}, "atoms_in_the_cell": {"As": 32, "Ge": 31, "Se": 40}, "density_g_per_cm3": 4.737, "youngs_modulus_gpa": 29.29, "mean_coordination": 2.893, "mean_bond_length_angstrom": 2.447, "formation_energy_ev_per_atom": -0.053, "static_dielectric_constant": 15.058, "refractive_index": 3.404, "tauc_gap_ev": 0.955, "bulk_modulus_gpa": 21.05, "shear_modulus_gpa": 11.549, "electronic_dielectric_constant": 10.277, "hse06_gap_between_levels_at_gamma_ev": 1.043, "failures": [], "structure_from_the_learned_potential": {"cubic_cell_side_angstrom": 14.013, "positions_angstrom": {"As": [[12.745, 1.91, 1.771], [13.015, 5.748, 9.823], [4.143, 0.356, 5.984], [5.705, 8.485, 5.595], [8.054, 4.058, 10.011], [3.324, 1.814, 7.864], [0.456, 8.824, 3.337], [4.704, 4.745, 13.494], [0.713, 4.685, 1.694], [13.784, 9.628, 10.461], [7.126, 12.253, 5.192], [6.342, 5.797, 9.4], [4.574, 4.396, 10.295], [2.157, 10.732, 10.558], [12.015, 2.911, 3.938], [2.61, 4.801, 8.895], [7.573, 7.037, 11.182], [1.71, 12.326, 8.689], [2.35, 7.41, 4.009], [2.264, 6.602, 1.683], [9.28, 5.028, 5.204], [4.962, 1.168, 11.48], [6.525, 0.174, 6.644], [5.382, 2.432, 9.092], [8.657, 5.06, 12.193], [12.942, 0.925, 12.047], [12.654, 12.64, 11.255], [3.528, 9.316, 0.243], [0.198, 7.758, 8.848], [12.353, 12.785, 8.854], [4.037, 9.261, 3.972], [2.711, 0.297, 9.753]], "Ge": [[4.288, 11.605, 0.717], [3.458, 2.678, 12.852], [10.325, 12.137, 11.813], [0.218, 3.976, 4.023], [6.77, 7.017, 0.856], [11.397, 0.04, 2.903], [10.674, 3.974, 6.991], [0.525, 10.238, 5.336], [5.761, 10.723, 6.639], [4.295, 13.006, 12.687], [2.234, 6.999, 9.938], [13.0, 4.508, 7.609], [9.312, 0.889, 0.379], [9.556, 5.378, 8.607], [1.654, 10.145, 1.618], [3.278, 2.551, 2.428], [0.065, 8.347, 12.566], [0.738, 1.576, 10.475], [6.999, 3.814, 13.546], [10.84, 8.643, 2.015], [3.967, 7.799, 7.146], [11.59, 1.098, 8.87], [6.687, 3.455, 3.281], [7.77, 10.102, 13.383], [10.748, 10.804, 4.713], [3.951, 4.844, 1.814], [10.185, 11.187, 8.72], [6.94, 11.832, 9.837], [5.324, 8.883, 1.927], [3.383, 12.084, 6.826], [12.507, 5.492, 1.017]], "Se": [[11.975, 11.718, 2.844], [2.08, 9.417, 7.045], [12.49, 0.767, 4.89], [12.338, 9.969, 6.344], [9.317, 9.135, 3.951], [0.203, 5.561, 5.852], [9.555, 12.42, 13.998], [7.249, 9.945, 8.455], [10.976, 6.983, 9.603], [8.467, 6.595, 6.855], [5.384, 5.41, 3.594], [2.059, 6.991, 12.306], [5.525, 11.186, 11.601], [3.667, 5.495, 6.84], [2.581, 12.288, 2.233], [5.54, 13.266, 8.667], [1.947, 2.342, 4.39], [1.502, 3.519, 11.651], [1.347, 12.416, 5.276], [4.219, 8.266, 9.452], [8.96, 8.08, 0.403], [6.47, 11.048, 1.67], [8.932, 13.163, 10.014], [10.049, 9.937, 11.152], [13.842, 10.206, 0.043], [2.499, 1.29, 0.548], [8.273, 3.873, 1.571], [13.766, 2.187, 8.209], [9.425, 12.386, 5.996], [12.24, 6.845, 13.041], [9.059, 0.388, 2.786], [7.105, 1.503, 12.796], [11.171, 2.113, 10.98], [5.409, 1.519, 2.824], [1.945, 12.427, 12.296], [7.719, 3.168, 5.375], [9.927, 1.757, 7.345], [11.268, 6.312, 2.813], [11.564, 3.342, 0.243], [5.976, 8.026, 12.674]]}}, "structure_relaxed_by_dft": {"cubic_cell_side_angstrom": 13.989, "positions_angstrom": {"As": [[12.745, 1.94, 1.878], [12.994, 5.681, 9.891], [4.069, 0.217, 5.904], [5.717, 8.463, 5.529], [8.016, 3.937, 10.023], [3.182, 1.711, 7.74], [0.478, 8.823, 3.202], [4.854, 4.606, 13.509], [0.725, 4.735, 1.701], [13.694, 9.596, 10.491], [7.112, 12.236, 5.089], [6.317, 5.675, 9.361], [4.533, 4.298, 10.288], [2.074, 10.683, 10.46], [12.043, 2.983, 4.014], [2.584, 4.759, 8.872], [7.549, 6.892, 11.156], [1.5, 12.182, 8.522], [2.377, 7.433, 3.954], [2.305, 6.595, 1.627], [9.279, 5.126, 5.251], [4.981, 1.277, 11.482], [6.451, 0.181, 6.539], [5.185, 2.221, 9.117], [8.624, 4.937, 12.229], [12.871, 0.965, 12.028], [12.601, 12.645, 11.243], [3.538, 9.494, 0.142], [0.15, 7.732, 8.883], [12.289, 12.785, 8.842], [4.037, 9.32, 3.955], [2.6, 0.141, 9.632]], "Ge": [[4.339, 11.766, 0.631], [3.413, 2.664, 12.802], [10.278, 12.132, 11.822], [0.276, 4.073, 4.061], [6.622, 6.953, 0.794], [11.391, 0.104, 3.077], [10.662, 3.98, 6.988], [0.426, 10.125, 5.268], [5.756, 10.713, 6.592], [4.251, 13.026, 12.45], [2.236, 6.98, 9.899], [12.974, 4.507, 7.628], [9.622, 0.898, 0.469], [9.545, 5.319, 8.666], [1.709, 10.239, 1.589], [3.307, 2.58, 2.463], [0.126, 8.379, 12.582], [0.709, 1.558, 10.424], [7.12, 3.544, 13.689], [10.761, 8.717, 1.874], [3.986, 7.733, 7.073], [11.522, 1.102, 8.831], [6.717, 3.545, 3.353], [7.769, 10.007, 13.257], [10.686, 10.814, 4.675], [3.991, 4.834, 1.793], [10.162, 11.122, 8.722], [6.939, 11.77, 9.768], [5.28, 8.93, 1.853], [3.241, 11.892, 6.702], [12.513, 5.582, 1.066]], "Se": [[12.099, 11.782, 2.974], [1.974, 9.252, 6.967], [12.674, 0.854, 4.952], [12.22, 9.799, 6.259], [9.189, 9.288, 3.761], [0.236, 5.618, 5.927], [9.481, 12.361, 13.986], [7.223, 9.86, 8.402], [10.918, 6.871, 9.831], [8.641, 6.734, 6.917], [5.359, 5.482, 3.607], [2.108, 6.996, 12.284], [5.4, 11.127, 11.443], [3.701, 5.421, 6.821], [2.695, 12.35, 2.285], [5.494, 13.146, 8.534], [2.012, 2.444, 4.46], [1.434, 3.525, 11.608], [1.26, 12.309, 5.161], [4.209, 8.278, 9.367], [8.865, 7.958, 0.372], [6.499, 11.062, 1.552], [8.919, 13.126, 9.922], [10.03, 9.922, 11.111], [13.826, 10.278, 0.056], [2.506, 1.312, 0.576], [8.36, 4.029, 1.722], [13.714, 2.164, 8.173], [9.368, 12.34, 6.023], [12.268, 6.895, 13.036], [9.075, 0.363, 2.884], [7.382, 1.188, 13.419], [11.111, 2.155, 10.928], [5.456, 1.579, 2.931], [1.888, 12.471, 12.15], [7.654, 3.314, 5.502], [9.904, 1.74, 7.247], [11.258, 6.452, 2.841], [11.59, 3.448, 0.321], [5.961, 8.024, 12.566]]}}, "run_times": ["melt and quench on a learned NEP in LAMMPS, and an anneal on PET-MAD-S 1.6, 6 runs (97 to 103 atoms): 737 to 1,331 s each on 4 vCPUs (AMD EPYC, Intel Xeon).", "r²SCAN+rVV10 relaxation in VASP, 6 runs (97 to 103 atoms): 491 to 1,533 s each on 16 vCPUs (AMD EPYC, Intel Xeon).", "r²SCAN response to a field in VASP, with no result: 5,835 s on 16 vCPUs (AMD EPYC).", "r²SCAN+rVV10 elastic constants in VASP, 6 runs (97 to 103 atoms): 662 to 1,570 s each on 16 vCPUs (AMD EPYC, Intel Xeon).", "HSE06 levels in VASP, 4 runs (97 to 103 atoms): 158 to 241 s each on 16 vCPUs (AMD EPYC, Intel Xeon).", "r²SCAN optical spectrum in VASP, 4 runs (97 to 103 atoms): 304 to 610 s each on 16 vCPUs (AMD EPYC, Intel Xeon).", "r²SCAN response to a field in VASP, 3 runs (97 to 103 atoms): 1,370 to 3,861 s each on 16 vCPUs (AMD EPYC, Intel Xeon).", "r²SCAN+rVV10 force constants in VASP, 3 runs (97 to 103 atoms): 456 to 850 s each on 16 vCPUs (AMD EPYC)."]}